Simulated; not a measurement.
{"formula": "Rb2AgVS4", "space_group": "Fddd", "property": "electric field gradients and quadrupole couplings", "method": {"name": "r²SCAN+rVV10", "program": "dft", "known_error": "In our tests on 74 crystals, 83 quadrupole couplings of various elements lay typically 10% from the measured ones, and within 25% four times in five, though small ones can be far off."}, "notes": ["The gradients are for atoms at rest. Vzz is the tensor's principal value of largest size. A coupling is the size of eQVzz/h, for the isotope's tabulated quadrupole moment Q (Stone, IAEA, INDC(NDS)-0833, 2021).", "The remaining notes are on the crystal's structure and ground state.", "r²SCAN+rVV10 puts Cu's and Ag's filled d levels too high, so such a compound's gap is typically 0.6 to 1.1 eV too narrow, and can close."], "caution": "Some of these results are doubtful; see the notes after them.", "structure": {"origin_choice": 2, "cell": {"a": 5.784, "b": 13.261, "c": 22.892}, "sites": [["Rb", "16g", 0.125, 0.125, 0.4439], ["Ag", "8a", 0.125, 0.125, 0.125], ["V", "8b", 0.125, 0.125, 0.625], ["S", "32h", 0.0796, 0.2773, 0.9309]], "relaxed_in": "r²SCAN+rVV10", "starting_structure": "a measured one from the Crystallography Open Database"}, "values": {"sites": {"Rb": {"Vzz_1e21_V_per_m2": 1.65, "asymmetry": 0.09, "isotope": "87Rb", "quadrupole_coupling_size_MHz": 5.32, "highest_NQR_line_MHz": 2.66}, "Ag": {"Vzz_1e21_V_per_m2": -5.58, "asymmetry": 0.22}, "V": {"Vzz_1e21_V_per_m2": 1.71, "asymmetry": 0.66, "Vzz_axis": "along a", "isotope": "51V", "quadrupole_coupling_size_MHz": 2.15, "highest_NQR_line_MHz": 0.439}, "S": {"Vzz_1e21_V_per_m2": -4.11, "asymmetry": 0.91, "isotope": "33S", "quadrupole_coupling_size_MHz": 6.89, "highest_NQR_line_MHz": 3.89}}}, "ground_state": {"method": "r²SCAN+rVV10", "program": "dft", "energy_above_hull_meV_per_atom": 0, "magnetic_order": "none"}, "notes_on_the_results": {"notes": ["By Löwdin's projections, V's d orbitals hold 3.77 electrons, and dxy + dx²−y² − (dxz + dyz)/2 − dz² is +0.04, with z along the axis of Vzz. These counts move charge from anions to cations, so they compare only between sites with like neighbours, and to about 0.03 electron. A positive imbalance makes Vzz more positive, but uneven p orbitals, which aren't counted, often outweigh it.", "Where the asymmetry is near 1, Vzz's sign and axis say little."]}, "run_times": {"this_property": ["r²SCAN+rVV10 single point with electric field gradients (16 atoms, 120 k-points): 13 s on 16 vCPUs (AMD EPYC).", "r²SCAN+rVV10 single point (16 atoms, 120 k-points): 13 s on 16 vCPUs (AMD EPYC).", "Together these used 6.9 vCPU-minutes."]}}